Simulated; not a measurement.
{"material": "Pm-3m ScPt₃(111) on P6/mmm LaZn₅(0001)", "family": "joints between two conductors", "design": {"substrate": "LaZn5", "film": "ScPt3", "fit": 1}, "method": "One abrupt interface between two stoichiometric slabs in vacuum, at 0 K, with the film strained to the substrate. Indices are on the axes of each space group's standard setting. Each crystal was relaxed beforehand in r²SCAN+rVV10 in VASP. The learned potential PET-MAD ranked its faces and endings, and with D3 chose the arrangement, and but for magnetic metals and some other magnets set the film's thinning and inner displacements and each slab's far face, which DFT holds as they are. r²SCAN+rVV10 in our DFT code (PAW, 480 eV, dipole correction) relaxed up to 6 Å on each side of the interface, and the same atoms of each slab alone, for up to three pairs of endings. The values are those of the pair with the highest work of separation less the cost of its two cuts, which is the potential's less what the bare slabs gain in DFT.", "check_against_measurements": {"summary": "The works were compared with published values for 30 pairs. The 6 pairs of solid elements, whose values rest on estimated surface energies, were 0.27 J/m² off (root mean square), but the 24 of a metal on a carbide, nitride or boride, mostly measured as liquid drops and then raised by 28% (the median by which the solid metals' calculated surface energies exceed their liquids' measured surface tensions), were 1.3 J/m² too high on average, and their differences hardly beat predicting none (1.15 against 1.26 J/m²). The work functions of 41 faces, nearly all of elements, were 0.31 eV off, and 0.11 eV too low on average. Works between other compounds, and the distance, are unchecked. About a fifth of the library was added after this comparison: most of its magnets, ordered alloys and semimetals, every crystal of over 24 atoms, and those with Pr, Nd or a noble gas.", "properties": {"work of separation": {"bar": "missed, with an error in a change of 1.18 J/m², against a bar of 0.45 and 1.44 for predicting no change", "least_change_taken_as_resolved": "1.45 J/m²"}, "contact potential": {"bar": "missed, with an error in a change of 0.41 eV, against a bar of 0.30 and 0.82 for predicting no change", "least_change_taken_as_resolved": "0.45 eV"}}}, "warnings": ["Nothing tests how far the two crystals would react in time, or whether this interface could be grown. Other faces, endings or oxygen contents can give very different values."], "substrate": {"formula": "LaZn5", "space_group": "P6/mmm", "lattice_lengths_A": [5.41, 5.41, 4.183], "face": "(0001)", "cells_in_the_ending": 1, "outer_planes_before_relaxing": "Zn₃, LaZn₂ at 2.1 Å", "on_the_relaxed_bare_face": "each element's outermost atom lies at a depth of 0.0 Å for Zn and 2.1 Å for La", "bare_work_function_eV": 4.72}, "film": {"formula": "ScPt3", "space_group": "Pm-3m", "lattice_lengths_A": [3.973, 3.973, 3.973], "face": "(111)", "cells_in_the_ending": 1, "outer_planes_before_relaxing": "ScPt₃, ScPt₃ at 2.3 Å", "on_the_relaxed_bare_face": "each element's outermost atom lies at a depth of 0.0 Å for Sc and 0.1 Å for Pt", "note": "The lattice lengths are the unstrained crystal's, and the bare levels the strained film's.", "bare_work_function_eV": 4.97}, "fit": "1 cell of ScPt₃(111) on 1 of LaZn₅(0001), with [1-10] along [11-20], in 25.3 Å² and 42 atoms; the film is strained by −3.7% and −3.7% in the plane and +3.0% along its normal", "values": {"work_of_separation_J_per_m2": 3.86, "shortest_distance_across_A": 2.57, "contact_potential_eV": 0.26}, "standard_errors": {}, "definitions": {"work_of_separation_J_per_m2": "The energy to part the interface into two relaxed slabs, with the film still strained.", "shortest_distance_across_A": "The shortest distance between an atom of the substrate and one of the film.", "contact_potential_eV": "The film's work function less the substrate's, on the bare faces that join."}, "search": ["the learned potential PET-MAD, with D3's dispersion, relaxed 32 placings of 2 pairs of endings, and has a work of separation of 3.69 J/m² for this one", "LaZn₅ ends, before relaxing and in one cell of its face, in Zn₃, LaZn₂ at 2.1 Å", "ScPt₃ ends, before relaxing and in one cell of its face, in ScPt₃, ScPt₃ at 2.3 Å"], "other_endings": ["in the same DFT with LaZn₅ ending in LaZn₂, Zn₃ at 2.1 Å, which ranks 0.47 J/m² behind: contact potential +1.19 eV and work of separation 3.40 J/m², with a bare work function of 3.78 eV for LaZn₅ and Pt–Zn nearest across (its joined cell's furthest atom, of Pt, moved 0.26 Å)"], "bonding": "shortest distance across 2.57 Å (Pt–Zn, the film's atom first); contacts within 1.17 times their covalent radii and 0.7 Å of both atoms' shortest: Pt–Zn 23.7 per nm² at 2.57–2.58 Å, Sc–Zn 11.8 per nm² at 2.88–2.89 Å", "structure": {"cell_A": [[5.41, 0.0, 0.0], [-2.705, 4.685, 0.0], [0.0, 0.0, 38.4]], "symbols": "La Zn Zn Zn Zn Zn La Zn Zn Zn Zn Zn La Zn Zn Zn Zn Zn Sc Pt Pt Pt Sc Pt Pt Pt Sc Pt Pt Pt Sc Pt Pt Pt Sc Pt Pt Pt Sc Pt Pt Pt", "substrate_atoms": 18, "positions_from_the_learned_potential_A": [[0.0, 0.0, 7.02], [0.0, 3.12, 7.01], [2.71, 1.57, 7.01], [-1.35, 2.34, 9.1], [-0.01, 4.68, 9.1], [1.35, 2.34, 9.1], [-0.0, 0.0, 11.21], [0.0, 3.12, 11.2], [2.7, 1.56, 11.2], [-1.35, 2.34, 13.27], [0.0, 4.68, 13.27], [1.35, 2.35, 13.27], [-0.0, 0.0, 15.41], [-0.0, 3.12, 15.33], [2.7, 1.56, 15.29], [4.04, 2.33, 17.35], [2.71, 0.01, 17.35], [1.36, 2.34, 17.35], [5.4, 0.0, 31.39], [4.04, 2.34, 31.27], [1.36, 2.33, 31.27], [2.7, 0.02, 31.27], [2.7, 1.56, 28.97], [1.35, 3.91, 28.93], [-1.36, 3.91, 28.93], [-0.0, 1.56, 28.93], [-0.0, 3.12, 26.59], [1.35, 0.78, 26.59], [4.05, 0.78, 26.59], [2.7, 3.12, 26.59], [2.7, 4.68, 24.23], [4.05, 2.34, 24.23], [1.35, 2.34, 24.23], [-0.0, 4.68, 24.23], [2.7, 1.56, 21.74], [1.36, 3.91, 21.9], [-1.37, 3.91, 21.89], [-0.01, 1.55, 21.9], [-0.0, 3.12, 19.74], [1.32, 0.76, 19.4], [4.08, 0.76, 19.4], [2.7, 3.16, 19.4]], "relaxed_positions_A": [[0.0, 0.0, 7.02], [0.0, 3.12, 7.01], [2.71, 1.57, 7.01], [-1.35, 2.34, 9.1], [-0.01, 4.68, 9.1], [1.35, 2.34, 9.1], [-0.0, 0.0, 11.21], [0.0, 3.12, 11.2], [2.7, 1.56, 11.2], [-1.35, 2.34, 13.29], [-0.0, 4.68, 13.29], [1.35, 2.34, 13.29], [0.0, -0.0, 15.42], [-0.0, 3.12, 15.38], [2.71, 1.56, 15.33], [4.04, 2.33, 17.42], [2.7, 0.02, 17.42], [1.37, 2.33, 17.42], [5.4, 0.01, 31.46], [4.03, 2.34, 31.35], [1.36, 2.34, 31.34], [2.7, 0.02, 31.34], [2.7, 1.57, 29.05], [1.35, 3.91, 29.0], [-1.36, 3.91, 29.0], [-0.01, 1.56, 29.0], [-0.01, 3.13, 26.66], [1.34, 0.78, 26.66], [4.05, 0.78, 26.66], [2.7, 3.13, 26.66], [2.7, 4.69, 24.3], [4.05, 2.34, 24.3], [1.34, 2.34, 24.3], [-0.01, 4.69, 24.3], [2.7, 1.56, 21.81], [1.36, 3.91, 21.97], [-1.37, 3.91, 21.97], [-0.0, 1.55, 21.97], [-0.0, 3.12, 19.83], [1.32, 0.76, 19.46], [4.08, 0.77, 19.47], [2.7, 3.15, 19.46]], "largest_force_eV_per_A": 0.011}, "run_times": ["structure search with the learned potential PET-MAD and D3 (42 atoms): 105 s on 16 vCPUs (AMD EPYC).", "r²SCAN+rVV10 relaxation of a slab in our DFT code, 5 runs (18 to 42 atoms): 22 to 109 s each on 16 vCPUs (AMD EPYC).", "r²SCAN+rVV10 single point of a slab in our DFT code, 5 runs (18 to 42 atoms): 26 to 123 s each on 16 vCPUs (AMD EPYC, Intel Xeon)."]}